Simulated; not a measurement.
{"step": "AlCl3I* → AlCl3* + I*", "face": "η₂-CuAl(001)", "about": "Part of a network of reactions for the thermal atomic layer deposition of CuAl on itself. The slab was cut from the crystal at rev-vdW-DF2's lattice (a = 12.064, b = 4.085, c = 6.914 Å), and is 11.3 Å thick, with its lowest 70% of atoms held and Al and Cu outermost. That cell is monoclinic, with β = 124.9°. In rev-vdW-DF2 it had the lowest surface energy of 43 endings of 6 low-index faces that aren't polar, each in its smallest cell, at chemical potentials midway between those of the film's equilibria with its two neighbouring solids. In rev-vdW-DF2's tests of this slab with Cl, CO and an adatom, a finer k-mesh than the energies' moved an energy of adsorption by up to 0.02 eV (1.6%), a wider cell (where the site was the same) by 0.01 eV (1.1%), and more held layers by 0.05 eV (3.6%), where the percentages are of those energies' mean size. The film is taken to be this form of the crystal, though it may grow in another, or be amorphous.", "method": "Plane-wave PAW DFT in our DFT code. rev-vdW-DF2 made the structures and vibrations, from starts that learned potentials proposed, and r²SCAN+rVV10, optB88-vdW and RPBE are single points on those structures. optB88-vdW is close kin to rev-vdW-DF2, so their agreement shows little, and RPBE has no dispersion, so it binds large fragments too weakly. A star marks what is adsorbed. Each fragment is alone in its cell on a clean face, where a film that grows is crowded and rough. Energies are electronic, with no zero-point energy unless they say so. The slab is Al60Cu55, with its lowest 80 atoms held, in a cell of 1.23 nm² by 27.5 Å, with a dipole correction. Its k-mesh is 2×2 shifted for structures and 3×3 shifted for energies, which are extrapolated from a Gaussian smearing of 0.2 eV. Each energy had a search for lower electronic states. rev-vdW-DF2's also tested for a magnet, and the other methods have spin only where it found one. Wavenumbers are with the slab held still, so by the reduced mass the stretch of a bond to one of its atoms is too low, by up to about half where that atom is much the lighter. Reactants and products are each at their lowest found, and apart, from runs that aren't among those timed here. For a metal complex that any cycle doses, a whole silane, H2, O2, O3 and N2O, that is only among the forms in which it lands from the gas. Atoms count as bonded within 1.22 times the sum of their covalent radii plus 0.1 Å, and hollows of different stacking aren't told apart.", "search": "The learned potential PET-MAD began 18 scans and 40 guesses with the bonds half made, and refined the lowest, which it also tried at 24 other places. Another learned potential climbed from 32 copies of the lowest tops. DFT tried 1 of the lowest paths, and a lower one may exist. Moves between sites and conformers are taken to be faster than the step. One calculator jumped between all these structures, which is the likely cause of any warning on its trajectory's energy.", "known_errors": ["Against 15 barriers of small molecules on Ru, Rh, Ir and NiAl, derived from measurements (three are those of functionals that match molecular beams, one of them RPBE), the mean absolute error was 0.41 eV (46% of the mean size) in rev-vdW-DF2, 0.50 (55%) in r²SCAN+rVV10, 0.35 (39%) in optB88-vdW and 0.16 (18%) in RPBE. On average rev-vdW-DF2 put the 7 from the gas 0.56 eV (77%) too low, the 5 splittings on the surface 0.29 eV (31%) too low and the 3 recombinations 0.28 eV (22%) too high. In rev-vdW-DF2, 29 differences between them of over 0.2 eV (0.87 on average) were 58% off, and 86% had the right sign. So rev-vdW-DF2 missed our pass mark (0.2 eV and 25%, with differences under 50% off and 85% right in sign). RPBE met it. Trends between faces are barely tested. No measured case had a halogen, a precursor or a large ligand, or was on Mo or a silicide.", "In all 26 whole reactions that were checked against tabulated enthalpies (of metal halides, carbonyls and RuO₄), all four methods put the way from the gaseous precursor to the film too far uphill, by a mean 1.6 to 1.9 eV a molecule (47% to 57% of the mean size). Their spread doesn't show this error, and how it's shared among the steps is unknown.", "A random 162 steps were searched again on PET-MAD alone, about three times as hard and from another seed. In rev-vdW-DF2 its top was over 0.1 eV lower (about 14% of a typical barrier) in 24, and that much higher in 11. Only 10 of the lower ones were converged saddles that lead to the products, and those were at most 0.5 eV lower.", "As a test of the program alone, VASP made r²SCAN+rVV10 single points on the same structures for 1099 steps of smaller fragments without spin. Its barriers differed from our DFT code's by a mean 0.004 eV (0.6% of their mean size), and by at most 0.03."], "outcome": "The top is a saddle that was converged on DFT's forces, with a negative curvature along its mode. DFT relaxations from its two sides gave the structures before and after it. Those could stop at 0.05 eV/Å, so either may be a shelf and no true minimum.", "top_above_the_reactants_eV": {"rev-vdW-DF2": 0.09, "r²SCAN+rVV10": 0.1, "optB88-vdW": 0.08, "RPBE": 0.09, "range": "0.02 eV, of values near zero (0.02 eV without RPBE)"}, "reaction_energy_eV": {"rev-vdW-DF2": -0.35, "r²SCAN+rVV10": -0.39, "optB88-vdW": -0.36, "RPBE": -0.58, "range": "0.23 eV, 55% of their mean size (0.04 eV without RPBE)", "signs": "agree"}, "rates": {"about": "By transition-state theory, at kT/h over the highest in free energy of the top and the two sides, with no tunnelling, diffusion or count of equivalent paths. Where two fragments meet, a constant is per site, and is to be multiplied by both coverages. The adsorbate's atoms vibrate harmonically on a rigid slab, with imaginary modes and those under 50 cm⁻¹ raised to that, which understates the entropy of what is loosely bound.", "°C": [200, 300, 400], "forward": {"rev-vdW-DF2_zero_point_change_to_the_top_eV": 0.0, "rev-vdW-DF2_prefactor_over_the_top_at_300_°C_per_s": "2.1e+12", "log10_rate_constant_per_s": {"rev-vdW-DF2": [11.4, 11.5, 11.6], "r²SCAN+rVV10": [11.2, 11.4, 11.6], "optB88-vdW": [11.5, 11.6, 11.7], "RPBE": [11.3, 11.5, 11.6], "range": [0.3, 0.2, 0.1], "range_without_RPBE": [0.3, 0.2, 0.1]}}, "backward": {"rev-vdW-DF2_zero_point_change_to_the_top_eV": -0.01, "rev-vdW-DF2_prefactor_over_the_top_at_300_°C_per_s": "8.3e+11", "log10_rate_constant_per_s": {"rev-vdW-DF2": [7.3, 8.1, 8.7], "r²SCAN+rVV10": [6.8, 7.7, 8.3], "optB88-vdW": [7.3, 8.1, 8.7], "RPBE": [4.9, 6.1, 7.0], "range": [2.4, 2.0, 1.7], "range_without_RPBE": [0.5, 0.4, 0.4]}}}, "in_rev-vdW-DF2": {"apart": {"AlCl3I*": "Al to 4 Al and 1 Cu; Cl to 1 Al (×3); I to 1 Al", "AlCl3*": "Al to 2 Al and 1 Cu; Cl to 1 Al (×2)", "I*": "I to 2 Al"}, "along_the_path": {"before": {"eV_against_the_top_on_the_structures_mesh": -0.09, "parting_Al1–I5_Å": 2.74, "bonded": "Al to 4 Al and 1 Cu; Cl to 1 Al (×3); I to 1 Al"}, "top": {"eV_against_the_top_on_the_structures_mesh": 0.0, "parting_Al1–I5_Å": 3.42, "bonded": "Al to 3 Al and 1 Cu; Cl to 1 Al (×3); I to 1 Al"}, "after": {"eV_against_the_top_on_the_structures_mesh": -0.34, "parting_Al1–I5_Å": 4.63, "bonded": "Al to 2 Al and 1 Cu; Cl to 1 Al (×2); I to 2 Al"}}, "at_the_top": {"bonds_to_the_slab_Å": {"Al1–Cu(s)": [2.3], "Al1–Al(s)": [2.97, 3.05, 3.12], "Cl2–Al(s)": [2.57], "Cl3–Al(s)": [2.4], "Cl4–Al(s)": [2.52], "I5–Al(s)": [2.63]}, "own_bonds_Å": {"Al1–Cl2": 2.29, "Al1–Cl3": 2.33, "Al1–Cl4": 2.31}, "bader_charge_e": -1.19, "bader_charges_e": {"Al1": 2.06, "Cl2": -0.84, "Cl3": -0.86, "Cl4": -0.85, "I5": -0.69}, "work_function_eV": {"clean": 4.09, "with_it": 4.63}, "d_band_centre_of_the_bonded_atoms_when_clean_eV": -3.45, "largest_move_of_a_slab_atom_Å": 0.3, "wavenumbers_cm-1": "32i 28 55 66 78 102 114 117 134 149 172 216 293 349 379", "structure_Å": "Al1 0.00 0.00 2.01; Cl2 0.83 -2.04 2.64; Cl3 -2.22 -0.64 2.38; Cl4 -0.36 2.19 2.67; I5 3.18 1.07 2.67; Al(s) -2.20 -0.14 0.03; Al(s) 1.26 -2.12 0.10; Cu(s) 0.29 0.11 -0.27; Al(s) -0.73 2.32 0.18; Al(s) 2.73 0.35 0.19"}}, "run_times": ["a search for a fragment's poses with the learned potential PET-MAD (120 atoms): 789 s on 16 vCPUs (AMD EPYC).", "a search for a step's saddles with the learned potential PET-MAD (120 atoms): 1,672 s on 16 vCPUs (Intel Xeon).", "rev-vdW-DF2 search for a saddle and its ends in our DFT code, with the learned potential PET-MAD choosing the steps (120 atoms): 923 s on 16 vCPUs (Intel Xeon).", "rev-vdW-DF2 relaxation of a slab in our DFT code (115 atoms): 109 s on 16 vCPUs (Intel Xeon).", "rev-vdW-DF2 single point on a slab in our DFT code, with a search for lower electronic states, 3 runs (115 to 120 atoms): 61 to 696 s each on 16 vCPUs (AMD EPYC, Intel Xeon).", "r²SCAN+rVV10 single point on a slab in our DFT code, with a search for lower electronic states, 2 runs (115 to 120 atoms): 171 to 238 s each on 16 vCPUs (AMD EPYC).", "optB88-vdW single point on a slab in our DFT code, with a search for lower electronic states, 2 runs (115 to 120 atoms): 81 to 266 s each on 16 vCPUs (AMD EPYC, Intel Xeon).", "RPBE single point on a slab in our DFT code, with a search for lower electronic states, 2 runs (115 to 120 atoms): 43 to 63 s each on 16 vCPUs (AMD EPYC).", "searches for saddles and their ends with a learned potential, and not DFT (120 atoms): 20 s on one shared H100.", "rev-vdW-DF2 force constants of an adsorbate by finite differences in our DFT code (120 atoms): 639 s on 16 vCPUs (AMD EPYC)."]}